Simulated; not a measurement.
{"formula": "Na3Sc3ZrS8", "space_group": "R-3m", "property": "relaxed structure and formation energy", "method": {"name": "r²SCAN", "program": "dft", "known_error": "On compounds other than oxides and halides in our tests, it missed measured formation enthalpies by 0.06 eV per atom and volumes by 1.6% on average. Its competing phases and elements may have used any of our builds. Put on one zero, their energies agreed within 0.13 meV per atom in nine of ten, but about one magnetic run in fifty ended in another state."}, "notes": ["A learned potential took the relaxation's first steps, and DFT finished it. No distortion of lower symmetry was looked for, except any that an order of spins or orbitals brings, so the crystal may be unstable against one.", "The hull is built from a list of measured and predicted phases of these elements, in the same method. Most of those were relaxed by a learned potential and then loosely by DFT, which in a few left the potential's cell as it was.", "In our tests the cohesive energies of 22 transition metals missed by 0.4 eV per atom on average, and a compound carries its elements' errors in proportion.", "A label such as S1 counts that element's sites, in the structure's order.", "The formation energy is relative to bcc Na, hcp Sc (ferromagnetic in r²SCAN, unlike the real metal; the moments lower that metal by about 40 meV per Sc atom), ω-Zr (lower in r²SCAN than its usual form) and orthorhombic S₈.", "Our list of phases has no other structure of this formula, so none was compared.", "The gap in r²SCAN is typically 20 to 30% too narrow, by our tests."], "values": {"formation_energy_eV_per_atom": -1.979, "energy_above_hull_meV_per_atom": 0, "cohesive_energy_eV_per_atom": 4.95, "band_gap_eV": 1.8, "gap_is_direct": true, "least_direct_gap_eV": 1.8, "density_g_per_cm3": 2.85, "volume_Å3_per_atom": 21.43, "magnetic_order": "none", "dimensions_of_bonding": 3, "is_polar": false, "nearest_neighbours_Å": {"Zr–S": 2.58, "Sc–S": 2.59, "Na–S": 2.87}, "neighbours": {"Na": "6 S at 2.87 Å [NaS₆ octahedron, angles 81 to 99°]", "Sc": "6 S at 2.59 Å [ScS₆ octahedron]", "Zr": "6 S at 2.58 Å [ZrS₆ octahedron]", "S1": "3 Sc at 2.59 Å and 3 Na at 2.87 Å", "S2": "1 Zr at 2.58 Å, 2 Sc at 2.59 Å and 2 Na at 2.87 Å"}, "shortest_distances_of_other_pairs_Å": {"Na–Na": 3.74, "Sc–Sc": 3.74, "Sc–Zr": 3.74, "Na–Sc": 3.96, "Na–Zr": 3.96}, "lowest_mixture_of_other_formulas": [{"formula": "Na2Sc2ZrS6", "space_group": "C2/m", "share_of_atoms": 0.733, "formation_energy_eV_per_atom": -1.964, "structure_is_from": "Alexandria"}, {"formula": "NaScS2", "space_group": "R-3m", "share_of_atoms": 0.267, "formation_energy_eV_per_atom": -2.018, "structure_is_from": "the Materials Project"}], "energy_above_that_mixture_meV_per_atom": 0}, "structure": {"cell": {"a": 7.475, "c": 19.931}, "sites": [["Na", "9d", 0.5, 0, 0.5], ["Sc", "9e", 0.5, 0, 0], ["Zr", "3a", 0, 0, 0], ["S", "6c", 0, 0, 0.2613], ["S", "18h", 0.1658, 0.8342, 0.0716]], "relaxed_in": "r²SCAN", "before_relaxation": {"source": "a calculated one from the Alexandria database", "space_group": "R-3m", "cell": {"a": 7.486, "c": 20.177}, "sites": [["Na", "9d", 0.5, 0, 0.5], ["Sc", "9e", 0.5, 0, 0], ["Zr", "3a", 0, 0, 0], ["S", "6c", 0, 0, 0.2617], ["S", "18h", 0.1662, 0.8338, 0.0712]]}}, "notes_on_the_results": {"notes": ["Through its 6 S, Na shares edges with 4 Na, 4 Sc and 2 Zr, and corners with 6 Sc. Through its 6 S, Sc shares edges with 4 Na, 4 Sc and 2 Zr, and corners with 6 Na. Through its 6 S, Zr shares edges with 6 Na and 6 Sc.", "The relaxed crystal is itself among the listed phases, one from Alexandria.", "No moments survive from a start with parallel spins.", "The band gap is direct, at Γ."]}, "run_times": {"relaxation_and_ground_state": ["The learned potential PET-MAD, first guess at the structure, which DFT may not use (15 atoms): 11 s on 4 vCPUs (Intel Xeon).", "r²SCAN single point, 2 runs (15 atoms): 9 s (3×3×3 k-mesh, spin-polarised) and 19 s (5×5×5 k-mesh) on 4 vCPUs (Intel Xeon).", "r²SCAN relaxation (15 atoms, 3×3×3 k-mesh, 4 steps): 8 s on 4 vCPUs (AMD EPYC).", "r²SCAN single point with band energies, 2 runs (15 atoms, 3×3×3 k-mesh): 4 s (bands at 3 k-points) and 11 s (bands at 39 k-points) on 4 vCPUs (AMD EPYC).", "Together these used 4.1 vCPU-minutes."]}}